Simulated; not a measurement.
{"material": "amorphous SiO₂/largely crystalline HfO₂ with an oxide layer of 50% Tc and 50% Yb", "family": "dipole layers between amorphous silica and largely crystalline hafnia", "design": {"dopant": "Tc", "codopant": "Yb", "share": 50}, "added_cations_1e14_per_cm2": {"Tc": 3.63, "Yb": 3.63}, "method": "Learned potentials made this structure. NEP89 quenched the two films, and PET-MAD relaxed them, and then, with every mass set to 25 u, melted the middle of the stack at 5000 K, held it at 3200 K for 4.5 ps, cooled it to 1400 K in 9 ps and then to 100 K, and relaxed it. r²SCAN in VASP at 420 eV (PAW, Γ point, dipole correction) then relaxed it for up to 12 steps, towards 0.12 eV/Å. Atoms tagged 0 stayed where the potentials put them, and those tagged 2 moved as one body. A threshold shift is the vacuum step of a blank, which is the same stack with a layer of HfO₂, less this stack's. The learned potential is poor for open 4f shells, so it melted Lu in place of Yb, and only the DFT relaxation tells the two apart. There Yb is trivalent, with its 4f electrons held in the core, so their levels are left out of the gap. In trials with Tc alone, no chain of bonds joined the silica to the hafnia in 8 of 11 cells. The shift of such a cell is that of two separate faces with the oxide between them, and not of a bonded gate stack. Our DFT code has no PAW file of Eu, Gd or Yb with 4f in the core, so VASP calculated these cells. The undoped ones are our DFT code's.", "check_against_measurements": "This method missed its check: for six elements, differences between mean shifts were 0.32 V off, where 0.25 was allowed and predicting no change gives 0.44. That supports a large change's direction, and not its size. The other quantities are unchecked. No measured shift was compared for Tc. No measured shift was compared for Yb.", "limits": "There is no silicon channel, gate metal or fixed charge, and the layer was put at the interface by hand. The potentials have no explicit long-range electrostatics. PET-MAD's energies favour large dipoles more than r²SCAN's do, so it probably exaggerates differences between layers. The slab's free faces can set its gap. The melt's height is fixed by an assumed volume for each oxide, which the added thickness mostly repeats.", "note": "This is one small glass. Its step scatters from glass to glass by 0.6 to 1.2 V, depending on the layer, so only the mean of many is a prediction. A state's shares are of its weight inside VASP's PAW spheres, and another division would give other shares.", "zero_of_the_shifts": "The blank only adds HfO₂ to HfO₂, which should shift nothing, yet its vacuum step lies 0.26 ± 0.05 V from that of the stack with no layer, for an unknown cause. So the zero of these shifts is unsure by about that much, and those from the blank were mostly more negative than the measured ones.", "r2SCAN": {"vacuum_step_hafnia_less_silica_eV": -1.716, "slab_gap_eV": 0.997, "highest_filled_state_shares": {"O": 0.84, "Si": 0.01, "Hf": 0.0, "Yb": 0.15, "Tc": 0.0}, "lowest_empty_state_shares": {"O": 0.39, "Si": 0.0, "Hf": 0.0, "Yb": 0.01, "Tc": 0.6}, "threshold_shift_V": 0.35, "largest_force_left_eV_per_angstrom": 0.781, "dopants": {"Tc": {"effective_coordination_number": 3.97, "oxygen_bond_angstrom": 1.728, "share_of_its_oxygens_on_Si": 0.12, "share_of_its_oxygens_on_Hf": 0.24}, "Yb": {"effective_coordination_number": 5.66, "oxygen_bond_angstrom": 2.213, "share_of_its_oxygens_on_Si": 0.29, "share_of_its_oxygens_on_Hf": 0.43}}, "Si_O_Si_bridges": 44, "oxygens_on_one_Si": 8, "O_O_bonds": 0}, "structure_from_the_learned_potentials": {"cell_angstrom": [10.5, 10.5, 31.0], "elements": "O O O O O Si Si O Si Si Si Si O O O O O O Si O O O Si O Si Si O Si Si O O O O O O Si O O O O Si O O O O Si Si Si O O O Si Si Si O O O O O O O Si O O O Si O O Si Si O O Hf O O O Hf Hf O O O O Hf O O Hf O O Hf O Hf O O O Hf O O O O O Hf Hf O O O O O O O Hf O O O O O O O Hf Hf Hf Hf O O O O O Hf O O Hf Hf O O Hf Hf O O Hf Hf O Hf Hf O O Yb O O Tc O O O O O O O O Tc O Tc O O O O Yb Yb O Tc Yb O O O O", "tags": "0001110111010010110000111011001110100011000101001010110000100111100011111221121121211121112222111222211222222112111211222111222222121121121112211111111111111111111111111111", "positions_angstrom": [[0.65, 7.372, 8.717], [7.923, 1.244, 8.946], [8.606, 9.774, 5.933], [2.647, 2.779, 13.126], [3.146, 9.956, 10.586], [8.184, 6.567, 10.002], [7.054, 9.508, 6.376], [7.093, 6.55, 11.188], [8.158, 2.8, 9.276], [5.522, 6.825, 11.158], [3.577, 5.791, 7.308], [3.278, 6.813, 12.893], [9.646, 9.429, 8.241], [1.666, 3.479, 5.381], [9.007, 7.933, 10.205], [0.365, 2.667, 7.479], [0.55, 3.91, 11.886], [2.605, 6.241, 11.503], [6.63, 6.561, 7.111], [2.725, 1.775, 7.002], [2.504, 6.864, 6.709], [7.392, 6.573, 8.556], [3.93, 9.57, 13.683], [1.47, 1.412, 11.341], [6.906, 3.33, 11.881], [6.426, 0.661, 8.683], [5.549, 0.376, 10.007], [9.588, 4.062, 11.204], [10.016, 9.482, 6.673], [9.395, 3.806, 5.608], [9.546, 2.869, 10.097], [9.275, 5.398, 10.314], [5.204, 8.27, 10.444], [0.58, 0.2, 6.49], [6.523, 1.877, 12.466], [1.262, 1.297, 7.492], [8.175, 3.65, 7.921], [7.003, 2.709, 5.682], [6.961, 3.358, 10.225], [4.819, 5.642, 10.317], [0.353, 3.848, 6.332], [1.536, 0.612, 8.921], [5.041, 6.431, 7.4], [4.893, 9.967, 12.447], [3.737, 4.37, 6.562], [2.968, 4.878, 15.461], [5.783, 1.675, 5.991], [3.136, 2.977, 5.997], [8.419, 3.867, 12.306], [4.432, 2.27, 5.264], [2.872, 8.37, 13.299], [7.929, 3.869, 6.335], [3.252, 5.259, 10.312], [1.685, 0.104, 10.41], [6.676, 9.743, 7.948], [6.801, 7.912, 6.206], [5.627, 1.62, 7.626], [6.175, 0.134, 5.549], [4.879, 6.91, 12.645], [0.434, 5.36, 6.949], [0.163, 8.031, 6.256], [10.271, 8.55, 9.448], [0.593, 9.413, 10.554], [5.703, 4.229, 12.504], [2.988, 5.824, 14.14], [0.928, 6.899, 7.162], [2.892, 5.455, 8.739], [7.207, 5.324, 6.224], [4.73, 9.764, 10.836], [1.859, 2.953, 11.725], [2.857, 3.718, 10.681], [3.077, 5.729, 16.814], [1.639, 10.497, 21.505], [1.458, 0.149, 23.723], [10.202, 8.254, 25.733], [2.689, 9.99, 19.562], [6.748, 7.911, 20.495], [3.205, 1.566, 24.207], [3.4, 0.411, 14.374], [10.42, 3.976, 21.49], [6.706, 0.196, 25.678], [5.371, 1.302, 16.952], [10.203, 6.814, 24.21], [5.194, 9.205, 19.88], [8.094, 1.109, 16.543], [10.091, 2.474, 20.146], [4.954, 7.929, 23.919], [3.337, 1.326, 22.03], [1.332, 5.46, 21.633], [6.37, 9.165, 17.201], [4.954, 9.402, 25.308], [8.465, 5.4, 23.724], [3.204, 0.196, 25.679], [8.451, 7.926, 23.922], [1.679, 4.978, 18.085], [4.984, 1.356, 19.927], [8.365, 3.852, 20.081], [6.7, 8.255, 25.736], [4.954, 2.68, 23.916], [6.706, 5.445, 25.679], [4.954, 4.152, 25.307], [6.685, 2.74, 20.479], [4.975, 8.781, 14.762], [10.207, 5.445, 25.683], [3.204, 5.447, 25.681], [3.205, 8.256, 25.734], [8.465, 0.149, 23.724], [1.457, 5.399, 23.724], [10.206, 0.194, 25.681], [8.449, 5.303, 21.578], [6.614, 9.299, 22.018], [8.455, 2.677, 23.921], [3.097, 6.62, 22.085], [8.384, 9.041, 20.244], [10.184, 0.888, 21.901], [1.454, 7.927, 23.923], [5.056, 3.892, 20.068], [3.024, 8.031, 20.453], [3.203, 6.816, 24.208], [6.702, 6.816, 24.21], [1.455, 9.402, 25.309], [4.88, 6.764, 20.233], [0.372, 0.677, 15.776], [10.432, 0.76, 18.504], [4.959, 0.153, 23.723], [10.206, 3.005, 25.731], [8.455, 9.4, 25.309], [6.703, 3.006, 25.732], [1.457, 2.677, 23.919], [1.457, 4.151, 25.308], [8.319, 10.476, 21.538], [3.207, 3.005, 25.733], [6.706, 4.115, 21.939], [4.982, 10.466, 21.61], [6.704, 1.567, 24.208], [10.118, 6.475, 22.089], [3.435, 9.258, 21.985], [8.458, 4.151, 25.308], [4.88, 5.286, 21.559], [1.186, 8.645, 21.035], [3.322, 2.68, 20.285], [10.206, 1.564, 24.207], [4.956, 5.402, 23.722], [6.651, 1.362, 22.035], [8.696, 5.009, 18.255], [3.844, 3.51, 15.331], [6.784, 6.606, 22.078], [0.949, 0.096, 17.302], [3.019, 4.156, 21.582], [5.862, 6.562, 16.417], [10.489, 5.71, 16.99], [7.107, 3.336, 17.912], [2.573, 0.818, 17.125], [1.822, 6.151, 19.719], [2.712, 3.4, 18.551], [1.478, 1.769, 20.329], [9.982, 4.811, 15.371], [10.17, 5.829, 14.062], [5.273, 8.131, 16.407], [6.604, 2.901, 15.079], [3.836, 8.376, 17.329], [1.477, 4.138, 15.69], [8.292, 1.391, 20.076], [4.337, 10.436, 18.38], [2.128, 2.032, 15.089], [10.466, 3.781, 18.614], [6.812, 2.186, 16.61], [4.886, 2.664, 13.525], [0.905, 8.922, 17.313], [8.358, 4.974, 16.01], [9.936, 3.193, 14.834], [8.043, 6.348, 19.798]]}, "structure_after_r2SCAN": {"cell_angstrom": [10.5, 10.5, 31.0], "elements": "O O O O O Si Si O Si Si Si Si O O O O O O Si O O O Si O Si Si O Si Si O O O O O O Si O O O O Si O O O O Si Si Si O O O Si Si Si O O O O O O O Si O O O Si O O Si Si O O Hf O O O Hf Hf O O O O Hf O O Hf O O Hf O Hf O O O Hf O O O O O Hf Hf O O O O O O O Hf O O O O O O O Hf Hf Hf Hf O O O O O Hf O O Hf Hf O O Hf Hf O O Hf Hf O Hf Hf O O Yb O O Tc O O O O O O O O Tc O Tc O O O O Yb Yb O Tc Yb O O O O", "tags": "0001110111010010110000111011001110100011000101001010110000100111100011111221121121211121112222111222211222222112111211222111222222121121121112211111111111111111111111111111", "positions_angstrom": [[0.65, 7.372, 8.717], [7.923, 1.244, 8.946], [8.606, 9.774, 5.933], [2.628, 2.787, 13.193], [3.143, 9.949, 10.577], [8.184, 6.574, 9.998], [7.054, 9.508, 6.376], [7.1, 6.561, 11.195], [8.161, 2.799, 9.275], [5.529, 6.832, 11.159], [3.577, 5.791, 7.308], [3.284, 6.802, 12.888], [9.646, 9.429, 8.241], [1.666, 3.479, 5.381], [9.013, 7.934, 10.211], [0.365, 2.667, 7.479], [0.557, 3.917, 11.89], [2.608, 6.264, 11.492], [6.63, 6.561, 7.111], [2.725, 1.775, 7.002], [2.504, 6.864, 6.709], [7.392, 6.573, 8.556], [3.93, 9.566, 13.696], [1.508, 1.42, 11.353], [6.924, 3.328, 11.908], [6.426, 0.661, 8.683], [5.552, 0.385, 10.013], [9.598, 4.068, 11.205], [10.016, 9.482, 6.673], [9.395, 3.806, 5.608], [9.549, 2.876, 10.098], [9.268, 5.4, 10.318], [5.212, 8.282, 10.464], [0.58, 0.2, 6.49], [6.555, 1.89, 12.543], [1.262, 1.297, 7.492], [8.175, 3.65, 7.921], [7.003, 2.709, 5.682], [6.974, 3.335, 10.253], [4.822, 5.652, 10.319], [0.353, 3.848, 6.332], [1.536, 0.612, 8.921], [5.041, 6.431, 7.4], [4.865, 9.99, 12.452], [3.737, 4.37, 6.562], [3.086, 4.926, 15.483], [5.783, 1.675, 5.991], [3.136, 2.977, 5.997], [8.434, 3.873, 12.32], [4.432, 2.27, 5.264], [2.886, 8.345, 13.35], [7.929, 3.869, 6.335], [3.256, 5.265, 10.31], [1.688, 0.114, 10.411], [6.676, 9.743, 7.948], [6.801, 7.912, 6.206], [5.627, 1.62, 7.626], [6.175, 0.134, 5.549], [4.886, 6.911, 12.651], [0.434, 5.36, 6.949], [0.163, 8.031, 6.256], [10.275, 8.554, 9.45], [0.592, 9.425, 10.558], [5.703, 4.23, 12.494], [2.991, 5.777, 14.11], [0.928, 6.899, 7.162], [2.892, 5.455, 8.739], [7.207, 5.324, 6.224], [4.725, 9.776, 10.836], [1.872, 2.959, 11.772], [2.876, 3.731, 10.73], [3.192, 5.893, 16.767], [1.748, 10.76, 21.5], [1.568, 0.384, 23.651], [10.312, 8.489, 25.662], [2.73, 10.171, 19.266], [6.864, 8.171, 20.448], [3.316, 1.8, 24.135], [3.392, 0.384, 14.416], [10.566, 4.195, 21.44], [6.817, 0.43, 25.606], [5.861, 1.252, 16.883], [10.314, 7.049, 24.138], [5.382, 9.508, 19.804], [8.53, 1.688, 16.439], [10.226, 2.687, 20.122], [5.064, 8.163, 23.848], [3.472, 1.565, 21.981], [1.444, 5.665, 21.593], [6.804, 9.078, 16.918], [5.065, 9.636, 25.236], [8.576, 5.635, 23.652], [3.315, 0.431, 25.608], [8.562, 8.161, 23.85], [1.771, 5.198, 18.03], [5.076, 1.615, 19.868], [8.524, 4.082, 20.058], [6.811, 8.489, 25.664], [5.064, 2.914, 23.844], [6.816, 5.679, 25.607], [5.065, 4.386, 25.235], [6.813, 3.003, 20.408], [5.041, 8.795, 14.761], [10.318, 5.68, 25.612], [3.315, 5.681, 25.609], [3.316, 8.491, 25.662], [8.576, 0.383, 23.652], [1.567, 5.633, 23.652], [10.317, 0.429, 25.609], [8.56, 5.559, 21.519], [6.733, 9.542, 21.975], [8.565, 2.912, 23.849], [3.18, 6.897, 22.011], [8.488, 9.286, 20.197], [10.292, 1.138, 21.864], [1.564, 8.162, 23.851], [5.168, 4.148, 20.062], [3.067, 8.222, 20.373], [3.313, 7.051, 24.137], [6.812, 7.05, 24.138], [1.565, 9.636, 25.237], [4.978, 7.041, 20.194], [0.683, 0.543, 16.114], [10.679, 0.735, 18.752], [5.07, 0.387, 23.651], [10.317, 3.239, 25.659], [8.565, 9.635, 25.237], [6.813, 3.24, 25.661], [1.568, 2.912, 23.848], [1.567, 4.385, 25.236], [8.431, 10.722, 21.478], [3.317, 3.24, 25.661], [6.835, 4.373, 21.859], [5.133, 10.718, 21.553], [6.814, 1.802, 24.136], [10.24, 6.699, 22.023], [3.534, 9.555, 21.784], [8.568, 4.385, 25.236], [5.009, 5.551, 21.504], [1.283, 8.946, 20.945], [3.455, 2.949, 20.286], [10.316, 1.798, 24.135], [5.066, 5.636, 23.65], [6.764, 1.615, 21.959], [8.762, 5.143, 18.221], [3.914, 3.538, 15.39], [6.898, 6.854, 22.016], [1.321, 0.058, 17.668], [3.151, 4.425, 21.57], [5.986, 6.544, 16.367], [10.52, 5.817, 16.876], [7.068, 3.515, 17.995], [2.84, 1.044, 17.152], [1.897, 6.398, 19.68], [2.819, 3.706, 18.604], [1.632, 2.013, 20.339], [10.162, 4.65, 15.409], [10.113, 5.682, 14.116], [5.523, 8.153, 16.349], [6.605, 3.119, 15.076], [4.238, 8.538, 17.43], [1.604, 4.206, 15.884], [8.419, 1.638, 20.032], [4.553, 10.718, 18.299], [2.13, 1.998, 15.199], [10.59, 3.963, 18.583], [7.048, 2.463, 16.568], [4.875, 2.693, 13.542], [1.193, 8.886, 17.636], [8.544, 4.469, 16.097], [10.417, 3.073, 14.755], [8.106, 6.563, 19.734]]}, "run_times": ["melt and quench of 2 cells with the learned potential PET-MAD, 64 runs (172 atoms): 3,918 to 6,129 s each on 4 vCPUs (AMD EPYC).", "r²SCAN relaxation in VASP, 125 runs (172 atoms): 1,512 to 23,569 s each on 16 vCPUs (AMD EPYC, Intel Xeon).", "HSE06 single point in VASP, 4 runs (172 atoms): 1,584 to 2,868 s each on 16 vCPUs (AMD EPYC).", "r²SCAN relaxation in VASP, with no result as it passed its time limit, 2 runs: 24,004 s each on 16 vCPUs (AMD EPYC)."]}